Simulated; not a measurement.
{"formula": "NpBr2Cl3", "space_group": "Imm2", "property": "relaxed structure and formation energy", "method": {"name": "r²SCAN+rVV10", "program": "dft", "known_error": "On compounds of Pa to Cm in our tests, with or without rVV10, it missed over 50 measured formation enthalpies by 0.07 to 0.08 eV per atom and 147 volumes by 2.2% on average."}, "notes": ["A learned potential took the relaxation's first steps, and DFT finished it. No distortion of lower symmetry was looked for, except any that an order of spins or orbitals brings, so the crystal may be unstable against one.", "The values with spin–orbit coupling rest on a further run, with no atom moved and the spins started along c. All the others leave it out. With Pa to Cm we haven't tested the coupling's effect on the formation energy against measurement, and it can differ much between functionals and between programs.", "The hull is built from a list of measured and predicted phases of these elements, in the same method. Most of those were relaxed by a learned potential and then loosely by DFT, which in a few left the potential's cell as it was.", "In our tests the cohesive energies of Th to Cm missed by up to 1 eV per atom.", "A label such as Cl1 counts that element's sites, in the structure's order.", "The formation energy is relative to α-Np, solid Br₂ and Cl₂ molecules.", "Our list of phases has no other structure of this formula, so none was compared.", "A partly filled 5f shell has several states in r²SCAN, and a calculation can end in one that is up to 0.1 eV per atom above the lowest, with another gap and another ranking of the magnetic orders.", "The moments on neptunium are the spins alone, without the orbital moment, which opposes the spin and is usually as large or larger. The real moments on neptunium, and their order, may be quite different, or they may vanish.", "Neptunium has no stable isotope, so this crystal is radioactive.", "Its gap is called direct or indirect in the zone of the magnetic cell, which is twice as large as the crystal's primitive cell and folds its bands. r²SCAN puts the filled 5f levels of neptunium too high and the empty ones too low, so the real gap may be much wider than r²SCAN's, as it was by 1.5 to 2 eV in our tests of three dioxides.", "r²SCAN+rVV10 can choose the wrong magnetic order, or give one to a crystal that really has none."], "values": {"formation_energy_eV_per_atom": -1.562, "energy_above_hull_meV_per_atom": 138, "cohesive_energy_eV_per_atom": 3.53, "band_gap_eV": 1.17, "gap_is_direct": true, "least_direct_gap_eV": 1.17, "density_g_per_cm3": 3.55, "volume_Å3_per_atom": 39.22, "magnetic_order": "antiferromagnetic", "kind_of_order_is_decided_in_this_method": true, "net_moment_μB_per_formula_unit": 0.0, "formation_energy_with_spin_orbit_eV_per_atom": -1.579, "band_gap_with_spin_orbit_eV": 1.08, "dimensions_of_bonding": 1, "is_polar": true, "nearest_neighbours_Å": {"Np–Cl": 2.46, "Np–Br": 2.62}, "neighbours": {"Np": "4 Cl (2 at 2.46 and 2 at 2.68 Å) and 2 Br at 2.62 Å [NpCl₄Br₂ octahedron]", "Br": "1 Np at 2.62 Å", "Cl1": "2 Np at 2.68 Å (179° apart)", "Cl2": "1 Np at 2.46 Å"}, "lowest_mixture_of_other_formulas": [{"formula": "NpCl4", "space_group": "I4_1/a", "share_of_atoms": 0.625, "formation_energy_eV_per_atom": -2.186, "structure_is_by_analogy": true}, {"formula": "NpBr4", "space_group": "I4_1/a", "share_of_atoms": 0.208, "formation_energy_eV_per_atom": -1.599, "structure_is_by_analogy": true}, {"formula": "Br2", "share_of_atoms": 0.167}], "energy_above_that_mixture_meV_per_atom": 138}, "structure": {"cell": {"a": 5.363, "b": 7.304, "c": 12.014}, "sites": [["Np", "2a", 0, 0, 0], ["Br", "4d", 0, 0.2516, 0.1551], ["Cl", "2b", 0, 0.5, 0.4973], ["Cl", "4d", 0, 0.242, 0.8579]], "relaxed_in": "r²SCAN+rVV10", "before_relaxation": {"source": "a calculated one from the Alexandria database", "space_group": "Imm2", "cell": {"a": 5.335, "b": 7.794, "c": 13.412}, "sites": [["Np", "2a", 0, 0, 0], ["Br", "4d", 0, 0.2384, 0.1395], ["Cl", "2b", 0, 0.5, 0.501], ["Cl", "4d", 0, 0.2246, 0.8706]]}}, "notes_on_the_results": {"notes": ["Through its 2 Br and 4 Cl, Np shares corners with 2 Np (Np–Cl–Np 179°).", "The strongest bonds, judged by their lengths, form chains, and the shortest contact between those is Br–Cl at 3.62 Å.", "The NpCl₄ in the mixture lies 5 meV per atom below a measured form, which is in space group I4_1/amd (COD 4031207)."]}, "run_times": {"relaxation_and_ground_state": ["The learned potential PET-OMat, first guess at the structure, which DFT may not use (6 atoms): 13 s on 4 vCPUs (AMD EPYC).", "r²SCAN+rVV10 single point, 9 runs: from 11 s (6 atoms, 80 k-points, light settings) to 2.7 min (6 atoms, 192 k-points, spin-polarised) on 4 vCPUs, summing to 8.7 min.", "r²SCAN+rVV10 single point, 7 runs (spin-polarised, light settings): from 9 s (12 atoms, 40 k-points) to 1.7 min (24 atoms, 48 k-points) on 16 vCPUs, summing to 3.6 min.", "r²SCAN+rVV10 relaxation, 5 runs (spin-polarised): from 75 s (6 atoms, 147 k-points, 2 steps) to 14 min (12 atoms, 45 k-points, 7 steps) on 16 vCPUs, summing to 25 min.", "r²SCAN+rVV10 relaxation, with its SCF unconverged (12 atoms, 45 k-points, spin-polarised): 3.8 min on 16 vCPUs (Intel Xeon).", "r²SCAN+rVV10 single point with band energies, 3 runs (12 atoms, spin-polarised): from 2.9 min (18 k-points, bands at 11 k-points) to 5.3 min (84 k-points, bands at 53 k-points) on 16 vCPUs (Intel Xeon), summing to 13 min.", "r²SCAN+rVV10+SOC single point with band energies (12 atoms, 18 k-points, bands at 11 k-points): 9.8 min on 16 vCPUs (Intel Xeon).", "Together these used 15 vCPU-hours."]}}